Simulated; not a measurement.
{"material": "amorphous SiO₂/largely crystalline HfO₂ with an oxide layer of 50% Ag and 50% Mg", "family": "dipole layers between amorphous silica and largely crystalline hafnia", "design": {"dopant": "Mg", "codopant": "Ag", "share": 50}, "added_cations_1e14_per_cm2": {"Ag": 3.63, "Mg": 3.63}, "method": "Learned potentials made this structure. NEP89 quenched the two films, and PET-MAD relaxed them, and then, with every mass set to 25 u, melted the middle of the stack at 5000 K, held it at 3200 K for 4.5 ps, cooled it to 1400 K in 9 ps and then to 100 K, and relaxed it. r²SCAN at 500 eV (PAW, Γ point, dipole correction) then relaxed it for up to 12 steps, towards 0.12 eV/Å. Atoms tagged 0 stayed where the potentials put them, and those tagged 2 moved as one body. The undoped stacks' and crystalline oxides' values were calculated beforehand in the DFT code, with the same PAW files. A threshold shift is the vacuum step of a blank, which is the same stack with a layer of HfO₂, less this stack's.", "check_against_measurements": "This method missed its check: for six elements, differences between mean shifts were 0.32 V off, where 0.25 was allowed and predicting no change gives 0.44. That supports a large change's direction, and not its size. The other quantities are unchecked. No measured shift was compared for Ag.", "limits": "There is no silicon channel, gate metal or fixed charge, and the layer was put at the interface by hand. The potentials have no explicit long-range electrostatics. PET-MAD's energies favour large dipoles more than r²SCAN's do, so it probably exaggerates differences between layers. The slab's free faces can set its gap. The melt's height is fixed by an assumed volume for each oxide, which the added thickness mostly repeats.", "note": "This is one small glass. Its step scatters from glass to glass by 0.6 to 1.2 V, depending on the layer, so only the mean of many is a prediction. A state's shares are as the DFT code divides it among the atoms, and another division would give other shares.", "zero_of_the_shifts": "The blank only adds HfO₂ to HfO₂, which should shift nothing, yet its vacuum step lies 0.26 ± 0.05 V from that of the stack with no layer, for an unknown cause. So the zero of these shifts is unsure by about that much, and those from the blank were mostly more negative than the measured ones.", "threshold_shift_of_all_cells_V": {"mean": -0.776, "standard_error": 0.081, "cells": 123, "mean_from_the_stack_with_no_layer": -0.506}, "r2SCAN": {"vacuum_step_hafnia_less_silica_eV": -1.853, "slab_gap_eV": 2.861, "highest_filled_state_shares": {"Si": 0.01, "O": 0.38, "Hf": 0.02, "Ag": 0.58, "Mg": 0.0}, "lowest_empty_state_shares": {"Si": 0.02, "O": 0.47, "Hf": 0.08, "Ag": 0.4, "Mg": 0.02}, "threshold_shift_V": -0.079, "largest_force_left_eV_per_angstrom": 0.301, "dopants": {"Ag": {"effective_coordination_number": 2.15, "oxygen_bond_angstrom": 2.195, "share_of_its_oxygens_on_Si": 0.29, "share_of_its_oxygens_on_Hf": 0.71}, "Mg": {"effective_coordination_number": 4.36, "oxygen_bond_angstrom": 2.02, "share_of_its_oxygens_on_Si": 0.5, "share_of_its_oxygens_on_Hf": 0.69}}, "Si_O_Si_bridges": 44, "oxygens_on_one_Si": 8, "O_O_bonds": 0}, "structure_from_the_learned_potentials": {"cell_angstrom": [10.5, 10.5, 28.0], "elements": "Si O O O O Si Si O O O Si O Si O O Si Si O Si Si O O O O O O O Si O O Si O O O O O O O Si O Si Si O O Si O Si O O O O Si O O O O Si O O O Si O O Si O O Si O O Si Si Si O Hf Hf O O O O O O O O Hf O Hf O O O O O Hf O Hf O Hf O O O O O Hf Hf O O Hf Hf O O O O O Hf Hf O O O O Hf Hf O O O O Hf Hf O O O O Hf Hf O O Hf Hf O Hf Hf O O O Hf O Ag O O Mg O O Mg Ag O Ag O Mg Ag Mg", "tags": "00000101101101110010101010110010110000110110010101101101111000011010010022122212111111222121212112212111221211122211112212211211122222211221221111111111111111", "positions_angstrom": [[2.89, 8.423, 5.64], [7.888, 6.806, 5.988], [8.286, 2.009, 6.966], [9.665, 8.575, 5.492], [4.387, 8.602, 5.064], [8.797, 1.225, 13.28], [6.776, 9.222, 8.521], [4.346, 3.524, 9.606], [0.347, 4.232, 12.297], [8.072, 8.752, 7.657], [1.202, 10.078, 13.402], [9.551, 6.323, 10.628], [1.938, 3.24, 6.707], [7.167, 10.345, 9.63], [8.964, 3.898, 10.307], [8.604, 5.379, 9.74], [1.843, 8.073, 8.181], [3.144, 2.26, 6.227], [9.194, 7.503, 11.688], [1.388, 6.0, 6.182], [6.298, 2.048, 10.436], [4.971, 0.527, 5.475], [9.874, 8.768, 10.887], [1.742, 9.541, 5.282], [10.348, 1.92, 10.995], [8.966, 5.626, 8.176], [7.064, 5.688, 10.097], [9.747, 3.298, 11.587], [0.643, 9.047, 7.64], [0.4, 2.81, 6.403], [0.752, 1.334, 9.818], [2.182, 4.626, 5.944], [5.154, 6.754, 11.666], [8.6, 1.271, 14.96], [7.006, 9.18, 5.23], [5.868, 2.868, 5.919], [1.496, 6.551, 7.713], [10.315, 5.756, 5.884], [0.947, 8.95, 10.728], [6.166, 8.018, 9.436], [8.16, 8.385, 6.063], [6.61, 0.531, 11.017], [7.706, 0.536, 12.275], [10.125, 0.452, 6.012], [8.85, 5.644, 6.553], [2.242, 1.976, 10.113], [0.329, 9.528, 6.102], [1.869, 7.986, 9.792], [4.987, 1.571, 7.978], [8.829, 2.782, 12.831], [2.37, 5.85, 12.961], [9.874, 1.693, 6.984], [1.198, 10.339, 10.032], [10.237, 0.418, 13.245], [2.157, 7.042, 5.204], [7.569, 7.734, 11.693], [6.388, 7.041, 10.731], [2.289, 4.606, 10.662], [9.754, 7.303, 13.127], [5.635, 9.435, 7.394], [4.702, 1.822, 6.386], [6.578, 3.609, 8.28], [3.113, 8.473, 7.257], [1.958, 4.478, 12.243], [2.428, 0.593, 13.432], [1.97, 3.516, 8.292], [2.755, 3.448, 9.677], [10.328, 1.296, 8.469], [8.047, 4.34, 6.089], [5.585, 2.635, 9.105], [7.188, 3.207, 6.811], [5.518, 9.542, 5.781], [3.378, 2.08, 21.108], [10.377, 0.609, 22.501], [3.225, 6.249, 14.688], [6.873, 2.079, 21.112], [5.122, 4.567, 22.878], [5.128, 7.008, 22.929], [5.101, 8.579, 19.254], [5.129, 9.816, 22.874], [7.346, 3.816, 16.933], [6.693, 9.018, 17.089], [8.554, 9.006, 19.18], [3.395, 9.87, 18.839], [1.348, 1.67, 15.614], [10.372, 4.704, 18.854], [10.374, 4.607, 20.921], [10.372, 7.331, 21.116], [10.383, 9.858, 20.917], [10.065, 0.737, 17.378], [1.63, 9.813, 22.872], [5.027, 7.599, 17.155], [3.375, 4.608, 20.922], [3.275, 4.49, 18.602], [10.375, 2.082, 21.115], [7.013, 4.675, 18.75], [1.558, 3.307, 19.289], [3.376, 7.328, 21.118], [8.623, 4.567, 22.876], [3.015, 3.082, 17.108], [6.88, 7.326, 21.109], [1.305, 2.111, 17.571], [8.354, 7.588, 17.471], [8.898, 5.988, 18.616], [1.63, 1.755, 22.924], [3.378, 0.609, 22.499], [3.008, 2.515, 14.808], [8.622, 7.011, 22.936], [4.882, 0.62, 18.586], [0.847, 9.292, 14.76], [8.607, 3.448, 19.298], [3.382, 9.853, 20.917], [6.876, 5.861, 22.505], [8.624, 3.197, 21.403], [5.171, 3.877, 19.172], [3.746, 4.406, 14.977], [1.62, 6.677, 15.656], [7.516, 1.152, 18.015], [6.875, 0.611, 22.503], [8.625, 8.447, 21.4], [5.216, 10.5, 11.596], [1.623, 4.563, 22.877], [8.63, 9.82, 22.868], [6.579, 6.464, 17.892], [8.555, 2.253, 16.872], [1.625, 8.444, 21.4], [10.251, 3.422, 17.241], [1.528, 5.73, 18.55], [4.671, 1.563, 14.474], [5.123, 1.76, 22.931], [5.125, 3.199, 21.403], [5.129, 8.445, 21.402], [1.619, 7.006, 22.93], [6.876, 9.857, 20.92], [10.371, 5.859, 22.506], [6.596, 10.146, 18.824], [3.333, 8.729, 17.216], [1.626, 3.197, 21.401], [3.373, 5.859, 22.508], [1.633, 8.575, 19.311], [8.624, 1.76, 22.93], [6.877, 4.604, 20.921], [0.003, 9.724, 18.764], [3.886, 5.998, 17.482], [5.643, 4.054, 15.782], [10.36, 8.325, 17.374], [1.594, 8.99, 12.224], [10.396, 0.297, 15.485], [4.886, 7.335, 15.174], [8.627, 7.198, 15.641], [10.456, 7.478, 14.884], [5.772, 0.134, 15.662], [1.728, 0.533, 18.702], [7.0, 7.309, 14.056], [2.708, 3.162, 12.89], [4.036, 1.127, 12.561], [3.883, 8.434, 11.893], [1.756, 7.385, 17.508]]}, "structure_after_r2SCAN": {"cell_angstrom": [10.5, 10.5, 28.0], "elements": "Si O O O O Si Si O O O Si O Si O O Si Si O Si Si O O O O O O O Si O O Si O O O O O O O Si O Si Si O O Si O Si O O O O Si O O O O Si O O O Si O O Si O O Si O O Si Si Si O Hf Hf O O O O O O O O Hf O Hf O O O O O Hf O Hf O Hf O O O O O Hf Hf O O Hf Hf O O O O O Hf Hf O O O O Hf Hf O O O O Hf Hf O O O O Hf Hf O O Hf Hf O Hf Hf O O O Hf O Ag O O Mg O O Mg Ag O Ag O Mg Ag Mg", "tags": "00000101101101110010101010110010110000110110010101101101111000011010010022122212111111222121212112212111221211122211112212211211122222211221221111111111111111", "positions_angstrom": [[2.89, 8.423, 5.64], [7.888, 6.806, 5.988], [8.286, 2.009, 6.966], [9.665, 8.575, 5.492], [4.387, 8.602, 5.064], [8.388, 1.202, 13.198], [6.776, 9.222, 8.521], [4.295, 3.608, 9.577], [0.198, 4.153, 12.252], [8.072, 8.752, 7.657], [0.82, 10.092, 13.357], [9.558, 6.3, 10.631], [1.938, 3.24, 6.707], [6.962, 10.36, 9.657], [8.954, 3.854, 10.203], [8.609, 5.37, 9.732], [1.843, 8.073, 8.181], [3.144, 2.26, 6.227], [9.208, 7.601, 11.549], [1.388, 6.0, 6.182], [6.21, 2.136, 10.415], [4.971, 0.527, 5.475], [9.958, 8.783, 10.684], [1.742, 9.541, 5.282], [10.277, 1.83, 10.989], [8.966, 5.626, 8.176], [7.072, 5.686, 10.109], [9.621, 3.211, 11.522], [0.643, 9.047, 7.64], [0.4, 2.81, 6.403], [0.745, 1.335, 9.825], [2.182, 4.626, 5.944], [5.315, 6.801, 11.791], [8.094, 1.317, 14.835], [7.006, 9.18, 5.23], [5.868, 2.868, 5.919], [1.496, 6.551, 7.713], [10.315, 5.756, 5.884], [1.04, 8.982, 10.708], [6.107, 7.974, 9.357], [8.16, 8.385, 6.063], [6.28, 0.6, 10.959], [7.242, 0.51, 12.288], [10.125, 0.452, 6.012], [8.85, 5.644, 6.553], [2.21, 2.09, 10.229], [0.329, 9.528, 6.102], [1.968, 8.018, 9.789], [4.987, 1.571, 7.978], [8.586, 2.719, 12.666], [2.044, 5.945, 12.902], [9.874, 1.693, 6.984], [1.356, 10.392, 10.031], [9.757, 0.289, 13.194], [2.157, 7.042, 5.204], [7.626, 7.922, 11.425], [6.435, 7.08, 10.674], [2.157, 4.747, 10.584], [9.676, 7.48, 13.023], [5.635, 9.435, 7.394], [4.702, 1.822, 6.386], [6.578, 3.609, 8.28], [3.113, 8.473, 7.257], [1.775, 4.564, 12.154], [1.86, 0.815, 13.269], [1.97, 3.516, 8.292], [2.707, 3.559, 9.686], [10.328, 1.296, 8.469], [8.047, 4.34, 6.089], [5.526, 2.694, 9.074], [7.188, 3.207, 6.811], [5.518, 9.542, 5.781], [2.606, 2.143, 20.935], [9.605, 0.672, 22.328], [2.494, 6.257, 14.788], [6.102, 2.142, 20.939], [4.351, 4.63, 22.704], [4.357, 7.071, 22.755], [4.344, 8.631, 19.094], [4.358, 9.879, 22.701], [6.635, 3.827, 16.74], [5.959, 9.043, 16.921], [7.805, 9.004, 19.006], [2.649, 9.95, 18.674], [0.781, 1.677, 15.494], [9.639, 4.756, 18.677], [9.603, 4.67, 20.748], [9.6, 7.394, 20.942], [9.611, 9.921, 20.743], [9.387, 0.809, 17.233], [0.858, 9.876, 22.699], [4.274, 7.662, 17.04], [2.603, 4.671, 20.749], [2.538, 4.543, 18.45], [9.604, 2.145, 20.941], [6.272, 4.701, 18.539], [0.799, 3.368, 19.136], [2.604, 7.391, 20.945], [7.852, 4.63, 22.703], [2.364, 3.092, 17.061], [6.108, 7.39, 20.936], [0.624, 2.176, 17.415], [7.596, 7.632, 17.236], [8.178, 6.028, 18.345], [0.858, 1.818, 22.751], [2.606, 0.672, 22.326], [2.484, 2.453, 14.656], [7.85, 7.074, 22.762], [4.158, 0.664, 18.418], [0.52, 9.356, 14.752], [7.864, 3.504, 19.123], [2.61, 9.916, 20.744], [6.104, 5.924, 22.332], [7.852, 3.26, 21.23], [4.432, 3.945, 19.014], [2.991, 4.394, 14.952], [0.812, 6.62, 15.646], [6.86, 1.161, 17.871], [6.103, 0.674, 22.33], [7.853, 8.51, 21.227], [4.752, 10.759, 11.377], [0.851, 4.626, 22.703], [7.858, 9.883, 22.695], [5.839, 6.496, 17.705], [7.886, 2.283, 16.711], [0.853, 8.507, 21.227], [9.552, 3.472, 17.066], [0.794, 5.8, 18.472], [4.153, 1.568, 14.407], [4.352, 1.823, 22.758], [4.353, 3.262, 21.23], [4.357, 8.508, 21.228], [0.848, 7.068, 22.757], [6.104, 9.92, 20.746], [9.599, 5.922, 22.333], [5.866, 10.199, 18.646], [2.561, 8.773, 17.099], [0.855, 3.26, 21.228], [2.601, 5.922, 22.335], [0.84, 8.635, 19.14], [7.852, 1.823, 22.757], [6.105, 4.668, 20.748], [-0.763, 9.788, 18.591], [3.121, 6.039, 17.273], [5.004, 4.132, 15.479], [9.589, 8.453, 17.115], [1.488, 9.042, 12.264], [9.864, 0.278, 15.388], [4.093, 7.449, 15.083], [7.882, 7.287, 15.382], [9.829, 7.616, 14.877], [5.085, -0.034, 15.378], [0.989, 0.594, 18.571], [6.446, 7.032, 13.743], [2.6, 3.254, 12.699], [3.295, 1.42, 12.049], [4.236, 8.706, 12.124], [0.992, 7.451, 17.422]]}, "run_times": ["melt and quench of 2 cells with the learned potential PET-MAD, 64 runs (158 atoms): 2,712 to 5,168 s each on 4 vCPUs (AMD EPYC, Intel Xeon).", "r²SCAN relaxation, 124 runs (158 atoms): 103 to 993 s each on 16 vCPUs (AMD EPYC, Intel Xeon).", "HSE06 single point, 3 runs (158 atoms): 887 to 1,082 s each on 16 vCPUs (Intel Xeon)."]}